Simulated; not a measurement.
{"material": "amorphous Be₀.₉P₀.₁O₁.₁₅ on 4H-SiC", "family": "amorphous insulators on GaN and silicon carbide", "design": {"channel": "4H-SiC", "host": "Be", "guest": "P", "share": 0.1, "nitrogen": 0}, "what": "one cell of amorphous Be₀.₉P₀.₁O₁.₁₅", "formula": "Be59O74P6", "method": "Quenched from the melt with the learned potential PET-MAD, which also gave the vibrations, and relaxed with its cell in r²SCAN (our DFT code). The gap with vibrations is from one snapshot, so its difference from the gap at rest is noisy. A gap is at Γ. It passes over one filled level for every 20 anions, and up to as many empty ones that are spread over fewer than ten atoms. The optical permittivity is from r²SCAN in VASP.", "check_against_measurements": {"summary": "Barriers for holes were compared with 18 photoemission values from three groups, mostly of simple oxides on GaN. A change of insulator within one group's values was 0.63 eV off, against 1.03 eV for predicting no change, but among the metal oxides alone it was hardly better than predicting no change. Barriers for electrons failed the same check (1.6 eV off, no better than no change), and oxynitrides, the interface's own dipole and the other properties are unchecked.", "properties": {"barrier for holes": {"bar": "missed, with an error in a change of 0.63 eV, where 0.5 was allowed and predicting no change gives 1.03", "least_change_taken_as_resolved": "0.65 eV"}}, "failed": {"barrier for electrons": "an error in a change of 1.63 eV, against a bar of 0.50 and 1.60 for predicting no change"}}, "known_limit": "Against 12 measured cases on GaN and SiC, ten of this method's conduction edges were within about 0.8 eV, as often high as low. MgO's was about 3 eV too low, and that of an oxide of Al and Ti 1.5 eV too high. So a change in the barrier for electrons between insulators was no better than predicting none.", "caveats": ["By our own rule, a cell is partly crystallised if its cations' strongest Bragg peak is over half a perfect crystal's. Glassy ones have 0.15 to 0.4 of it, and some lie between.", "The hybrid's gaps of these glasses can miss those of real films by about 2 eV either way. Silica's is 9.9 eV against a measured 8.9 (Afanas'ev and Stesmans, 2000), and MgO's barriers on GaN are 2.3 eV for holes and 0.1 for electrons, against a measured 1.2 and 2.8 (Supardan and colleagues, 2019)."], "quench_ps": 15.0, "partly_crystallised": false, "density_g_cm3": 2.336, "optical_permittivity_zz": 2.5, "gap_ev": {"r2scan": 5.541, "hse06": 6.714, "dielectric_dependent_pbe0": 8.955, "dielectric_dependent_pbe0_with_vibrations": 8.561}, "cations": {"Be": {"anions_around": 3.508, "median_bond_angstrom": 1.588}, "P": {"anions_around": 4.0, "median_bond_angstrom": 1.535}}, "largest_force_left_ev_angstrom": 0.05, "structure_from_learned_potential": {"lattice_angstrom": [[11.093, 0.0, 0.0], [0.0, 11.093, 0.0], [0.0, 0.0, 11.093]], "sites_fractional": [["O", 0.4488, 0.8926, 0.011], ["O", 0.279, 0.7447, 0.6899], ["O", 0.5726, 0.5791, 0.8136], ["Be", 0.3676, 0.993, 0.0834], ["O", 0.7316, 0.3807, 0.0159], ["O", 0.524, 0.46, 0.6225], ["O", 0.2615, 0.807, 0.9465], ["O", 0.0223, 0.7035, 0.4481], ["O", 0.1635, 0.5639, 0.6336], ["O", 0.0993, 0.8813, 0.6132], ["Be", 0.8157, 0.4332, 0.9126], ["O", 0.3959, 0.7264, 0.3583], ["Be", 0.9359, 0.8611, 0.0231], ["Be", 0.0633, 0.7293, 0.1483], ["Be", 0.1146, 0.6296, 0.3613], ["Be", 0.4746, 0.5148, 0.5051], ["O", 0.8201, 0.5754, 0.3786], ["Be", 0.7079, 0.0413, 0.8318], ["P", 0.8145, 0.7163, 0.6781], ["Be", 0.0064, 0.8216, 0.5286], ["Be", 0.723, 0.2598, 0.7714], ["Be", 0.9563, 0.5621, 0.4449], ["Be", 0.4062, 0.5511, 0.1057], ["O", 0.4129, 0.9054, 0.7772], ["Be", 0.223, 0.5983, 0.1472], ["Be", 0.4719, 0.9512, 0.4733], ["Be", 0.745, 0.0043, 0.0456], ["O", 0.7166, 0.1276, 0.1025], ["Be", 0.6044, 0.2973, 0.2339], ["O", 0.2989, 0.2492, 0.048], ["Be", 0.8419, 0.6342, 0.2473], ["Be", 0.7116, 0.1047, 0.2468], ["O", 0.5762, 0.8351, 0.4356], ["O", 0.4984, 0.7321, 0.6553], ["O", 0.5952, 0.1837, 0.3097], ["O", 0.1542, 0.0956, 0.6537], ["Be", 0.644, 0.6529, 0.1268], ["O", 0.2521, 0.2865, 0.3772], ["O", 0.9012, 0.2642, 0.6118], ["O", 0.7303, 0.1691, 0.8763], ["O", 0.9398, 0.4334, 0.1545], ["O", 0.9481, 0.4844, 0.5624], ["Be", 0.0134, 0.4991, 0.041], ["O", 0.9984, 0.9146, 0.3919], ["O", 0.7176, 0.7651, 0.7689], ["O", 0.9143, 0.2142, 0.0486], ["O", 0.0447, 0.3896, 0.7584], ["O", 0.0572, 0.2652, 0.2431], ["O", 0.2661, 0.3032, 0.6042], ["O", 0.1018, 0.376, 0.0074], ["Be", 0.1703, 0.2065, 0.3047], ["Be", 0.9449, 0.2137, 0.3331], ["Be", 0.5737, 0.6151, 0.9422], ["Be", 0.2339, 0.3688, 0.0646], ["O", 0.2024, 0.2343, 0.8371], ["O", 0.9418, 0.7326, 0.224], ["Be", 0.7721, 0.2246, 0.0063], ["Be", 0.1129, 0.3384, 0.8677], ["Be", 0.6655, 0.9595, 0.4124], ["O", 0.7056, 0.3892, 0.2434], ["Be", 0.0859, 0.0256, 0.3899], ["Be", 0.7721, 0.4114, 0.3616], ["Be", 0.5092, 0.1477, 0.4232], ["O", 0.5715, 0.0507, 0.5101], ["P", 0.329, 0.3271, 0.4828], ["Be", 0.8799, 0.1032, 0.1286], ["O", 0.7113, 0.0114, 0.6979], ["O", 0.073, 0.8348, 0.0391], ["O", 0.6425, 0.2399, 0.6583], ["Be", 0.2112, 0.2162, 0.6989], ["Be", 0.8148, 0.9671, 0.6116], ["O", 0.8691, 0.8196, 0.6038], ["O", 0.5202, 0.3154, 0.1249], ["O", 0.0888, 0.9566, 0.8281], ["Be", 0.3456, 0.804, 0.0648], ["Be", 0.8762, 0.3693, 0.5206], ["O", 0.5389, 0.5389, 0.0557], ["Be", 0.1598, 0.9196, 0.9528], ["Be", 0.9172, 0.3458, 0.7232], ["O", 0.5681, 0.6038, 0.4346], ["O", 0.6317, 0.7328, 0.9929], ["O", 0.7239, 0.6387, 0.6056], ["O", 0.2924, 0.4759, 0.1268], ["O", 0.7897, 0.9893, 0.4737], ["O", 0.9108, 0.6475, 0.743], ["Be", 0.9137, 0.6476, 0.8851], ["Be", 0.525, 0.0547, 0.2548], ["O", 0.8748, 0.9719, 0.0727], ["Be", 0.9625, 0.1513, 0.5748], ["O", 0.7637, 0.5904, 0.1439], ["Be", 0.7917, 0.4491, 0.1404], ["Be", 0.5989, 0.4076, 0.0628], ["O", 0.9455, 0.0356, 0.6624], ["Be", 0.6203, 0.3597, 0.5885], ["Be", 0.9992, 0.402, 0.2871], ["Be", 0.15, 0.7153, 0.9614], ["P", 0.5328, 0.7236, 0.3632], ["Be", 0.0519, 0.4825, 0.6527], ["O", 0.9997, 0.1267, 0.4418], ["O", 0.8726, 0.7688, 0.9418], ["Be", 0.4734, 0.5157, 0.7377], ["Be", 0.2539, 0.1653, 0.9466], ["O", 0.9144, 0.5251, 0.943], ["O", 0.8008, 0.3744, 0.7904], ["Be", 0.3107, 0.7584, 0.2493], ["Be", 0.8916, 0.0233, 0.3887], ["Be", 0.001, 0.3047, 0.1065], ["O", 0.4384, 0.0912, 0.1463], ["O", 0.3748, 0.8967, 0.5583], ["O", 0.3407, 0.5441, 0.777], ["P", 0.2316, 0.6183, 0.7379], ["O", 0.6831, 0.9381, 0.9353], ["Be", 0.6387, 0.1043, 0.6205], ["O", 0.8953, 0.3397, 0.378], ["P", 0.0765, 0.9886, 0.696], ["O", 0.648, 0.9806, 0.2721], ["Be", 0.3523, 0.9104, 0.9011], ["O", 0.3555, 0.4627, 0.4622], ["O", 0.0573, 0.5098, 0.352], ["O", 0.4237, 0.0271, 0.3606], ["O", 0.1781, 0.6985, 0.2581], ["O", 0.1054, 0.6168, 0.0655], ["Be", 0.5762, 0.8618, 0.9865], ["O", 0.1878, 0.0659, 0.3103], ["Be", 0.7419, 0.7979, 0.9104], ["O", 0.5895, 0.7187, 0.2394], ["O", 0.311, 0.8937, 0.1861], ["O", 0.1441, 0.6424, 0.8403], ["Be", 0.7142, 0.5622, 0.4796], ["O", 0.718, 0.4154, 0.4977], ["Be", 0.6117, 0.6738, 0.7143], ["Be", 0.9839, 0.7886, 0.3396], ["O", 0.8603, 0.1098, 0.2746], ["O", 0.2718, 0.0244, 0.9686], ["Be", 0.3091, 0.0021, 0.2835], ["Be", 0.4216, 0.2222, 0.1069], ["O", 0.4513, 0.2612, 0.4816], ["O", 0.3532, 0.6798, 0.1251], ["P", 0.3966, 0.8225, 0.6693]]}, "structure_after_r2scan": {"lattice_angstrom": [[11.051, 0.034, 0.217], [0.034, 11.034, 0.059], [0.217, 0.059, 11.09]], "sites_fractional": [["O", 0.4533, 0.8907, 0.0035], ["O", 0.2707, 0.7518, 0.6953], ["O", 0.5572, 0.5852, 0.8186], ["Be", 0.3719, 0.9911, 0.0819], ["O", 0.7407, 0.382, 0.0171], ["O", 0.5094, 0.4628, 0.6296], ["O", 0.2669, 0.8037, 0.9445], ["O", 0.0249, 0.7008, 0.4512], ["O", 0.1569, 0.5717, 0.6373], ["O", 0.0947, 0.8851, 0.6134], ["Be", 0.8234, 0.4381, 0.9106], ["O", 0.3941, 0.7284, 0.3592], ["Be", 0.941, 0.8602, 0.0186], ["Be", 0.0658, 0.7286, 0.1515], ["Be", 0.1177, 0.6259, 0.3627], ["Be", 0.4694, 0.5159, 0.5082], ["O", 0.8216, 0.5826, 0.3848], ["Be", 0.7094, 0.0428, 0.8326], ["P", 0.8108, 0.7112, 0.6765], ["Be", 0.0045, 0.8207, 0.5301], ["Be", 0.724, 0.2625, 0.7713], ["Be", 0.9547, 0.5602, 0.4456], ["Be", 0.4112, 0.5468, 0.1081], ["O", 0.4045, 0.9173, 0.7696], ["Be", 0.226, 0.5962, 0.1466], ["Be", 0.468, 0.9534, 0.473], ["Be", 0.751, 0.005, 0.0455], ["O", 0.7241, 0.1292, 0.1032], ["Be", 0.6044, 0.2955, 0.2317], ["O", 0.3107, 0.2501, 0.0358], ["Be", 0.842, 0.6357, 0.2523], ["Be", 0.7152, 0.1037, 0.2472], ["O", 0.5733, 0.8355, 0.4368], ["O", 0.4925, 0.7371, 0.6579], ["O", 0.5946, 0.1824, 0.3091], ["O", 0.1214, 0.1098, 0.6492], ["Be", 0.6498, 0.6528, 0.1293], ["O", 0.2587, 0.2883, 0.366], ["O", 0.9013, 0.2583, 0.6157], ["O", 0.738, 0.17, 0.8755], ["O", 0.9434, 0.432, 0.1542], ["O", 0.9506, 0.4767, 0.5619], ["Be", 0.0184, 0.5, 0.0392], ["O", 0.9977, 0.9121, 0.3928], ["O", 0.7162, 0.7618, 0.7725], ["O", 0.9235, 0.2137, 0.0454], ["O", 0.0478, 0.3816, 0.7554], ["O", 0.0603, 0.2638, 0.2424], ["O", 0.2486, 0.3068, 0.5927], ["O", 0.1098, 0.3761, 0.0044], ["Be", 0.1734, 0.2064, 0.3025], ["Be", 0.9464, 0.2102, 0.3335], ["Be", 0.5758, 0.6171, 0.9458], ["Be", 0.2413, 0.3684, 0.0586], ["O", 0.2059, 0.23, 0.8322], ["O", 0.9434, 0.733, 0.2273], ["Be", 0.7813, 0.2258, 0.004], ["Be", 0.1155, 0.3345, 0.8668], ["Be", 0.6642, 0.9579, 0.4123], ["O", 0.7061, 0.3854, 0.2461], ["Be", 0.0849, 0.0229, 0.389], ["Be", 0.7633, 0.3941, 0.3674], ["Be", 0.5067, 0.1492, 0.4242], ["O", 0.5643, 0.053, 0.5134], ["P", 0.3248, 0.3293, 0.476], ["Be", 0.8845, 0.1028, 0.127], ["O", 0.6982, 0.011, 0.7004], ["O", 0.077, 0.836, 0.0414], ["O", 0.6352, 0.2422, 0.6662], ["Be", 0.1958, 0.2228, 0.6938], ["Be", 0.8045, 0.9653, 0.6133], ["O", 0.8646, 0.8163, 0.6008], ["O", 0.5256, 0.3131, 0.1217], ["O", 0.0912, 0.9604, 0.8287], ["Be", 0.3504, 0.8003, 0.0603], ["Be", 0.882, 0.3617, 0.5221], ["O", 0.5458, 0.5374, 0.0595], ["Be", 0.1635, 0.9217, 0.9524], ["Be", 0.9178, 0.345, 0.7216], ["O", 0.5647, 0.6053, 0.4372], ["O", 0.6399, 0.7311, 0.9956], ["O", 0.7175, 0.6366, 0.6085], ["O", 0.2956, 0.4723, 0.127], ["O", 0.7841, 0.9879, 0.4752], ["O", 0.9087, 0.6402, 0.734], ["Be", 0.9405, 0.6488, 0.8719], ["Be", 0.5271, 0.0544, 0.2535], ["O", 0.8799, 0.971, 0.0712], ["Be", 0.9761, 0.1477, 0.5831], ["O", 0.7689, 0.5903, 0.1488], ["Be", 0.7959, 0.4489, 0.1433], ["Be", 0.6059, 0.4071, 0.0607], ["O", 0.9299, 0.0269, 0.6726], ["Be", 0.6103, 0.3624, 0.5964], ["Be", 0.9997, 0.4016, 0.2856], ["Be", 0.1494, 0.7206, 0.9655], ["P", 0.5313, 0.725, 0.3647], ["Be", 0.0544, 0.4776, 0.6494], ["O", 0.9971, 0.1233, 0.443], ["O", 0.8861, 0.7703, 0.931], ["Be", 0.4584, 0.5225, 0.7456], ["Be", 0.2614, 0.1645, 0.9402], ["O", 0.9247, 0.5266, 0.9388], ["O", 0.8005, 0.3798, 0.7895], ["Be", 0.3136, 0.7566, 0.2484], ["Be", 0.8902, 0.0225, 0.3916], ["Be", 0.0062, 0.3039, 0.1051], ["O", 0.4431, 0.0888, 0.1429], ["O", 0.366, 0.8965, 0.5541], ["O", 0.3218, 0.5509, 0.7882], ["P", 0.2174, 0.6274, 0.7422], ["O", 0.6912, 0.9385, 0.9378], ["Be", 0.6279, 0.1059, 0.6249], ["O", 0.8928, 0.3358, 0.3799], ["P", 0.0633, 0.9884, 0.6991], ["O", 0.651, 0.9795, 0.2715], ["Be", 0.356, 0.9119, 0.8992], ["O", 0.3541, 0.4653, 0.4573], ["O", 0.0581, 0.507, 0.3501], ["O", 0.4235, 0.0271, 0.3593], ["O", 0.1803, 0.6968, 0.2573], ["O", 0.1109, 0.6164, 0.0666], ["Be", 0.5837, 0.8606, 0.9881], ["O", 0.1902, 0.0652, 0.31], ["Be", 0.7524, 0.7951, 0.9094], ["O", 0.592, 0.721, 0.2404], ["O", 0.3152, 0.8924, 0.1849], ["O", 0.1205, 0.6599, 0.8405], ["Be", 0.7116, 0.5617, 0.4807], ["O", 0.7084, 0.4144, 0.4999], ["Be", 0.6041, 0.6777, 0.7179], ["Be", 0.9832, 0.7854, 0.3434], ["O", 0.8629, 0.1086, 0.2747], ["O", 0.2742, 0.0237, 0.9693], ["Be", 0.3122, 0.0004, 0.2829], ["Be", 0.4281, 0.2205, 0.1007], ["O", 0.4464, 0.262, 0.4839], ["O", 0.3591, 0.6772, 0.124], ["P", 0.3895, 0.8281, 0.6683]]}, "run_times": ["r²SCAN and HSE06 on the channel's crystal in our DFT code (8 atoms): 8 s on 16 vCPUs (Intel Xeon).", "melt, quench and vibrations of the glass with PET-MAD, 6 runs (139 atoms): 3,218 to 3,987 s each on 4 vCPUs (AMD EPYC).", "r²SCAN relaxation of the glass in our DFT code, 6 runs (139 atoms): 128 to 317 s each on 16 vCPUs (Intel Xeon).", "levels of the glass in our DFT code, once with HSE06 and twice with dielectric-dependent PBE0, 6 runs (139 atoms): 158 to 400 s each on 16 vCPUs (AMD EPYC, Intel Xeon).", "melt and quench of the insulator on the channel with PET-MAD, 10 runs (313 atoms): 1,181 to 5,265 s each on 16 vCPUs (AMD EPYC, Intel Xeon).", "r²SCAN relaxation of the stack in our DFT code, 10 runs (409 atoms): 209 to 501 s each on 16 vCPUs (Intel Xeon)."]}